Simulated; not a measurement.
{"formula": "CaV4O8", "space_group": "C2/m", "property": "Bader charges", "method": {"name": "r²SCAN+U (U = 1 eV on V), with Bader's analysis of the density", "program": "our DFT code", "known_error": "In our tests on over 100 crystals, our DFT code's and VASP's mean charges of an element differed by 0.01 e in the median, and by about 0.3 e at most, in perchlorates, where our DFT code's match a calculation with all the electrons."}, "notes": ["Sites are numbered by element in the order of the structure's list, and are given only where an element's atoms differ by 0.05 e or more.", "A Bader charge is not an oxidation state: in a salt it's usually smaller, and in an alloy it also counts how the atoms share the space.", "Our own script averages the atoms' charges, and gives any maximum of the density on a bond between two like atoms of a non-metal or metalloid to those atoms.", "Electrons between the atoms, as in an electride, count as an atom's unless the density has a maximum there.", "The remaining notes are on the crystal's structure and ground state.", "r²SCAN+U can choose the wrong magnetic order, or give one to a crystal that really has none.", "With a U, an order of the d orbitals can distort a crystal far more than it really does."], "caution": "The crystal's structure or ground state is in some doubt; see the notes after the results.", "values": {"mean_charges_e": {"Ca": 1.66, "V": 2.05, "O": -1.23}, "charges_of_unlike_sites_e": {"V1": 2.1, "V2": 1.97, "V3": 2.07, "O1": -1.16, "O2": -1.26, "O3": -1.25}, "mean_basin_volumes_Å3": {"Ca": 13.2, "V": 7.3, "O": 14.9}}, "structure": {"cell": {"a": 9.873, "b": 6.005, "c": 6.462, "beta": 120.44}, "sites": [["Ca", "2a", 0, 0, 0], ["V", "2c", 0, 0, 0.5], ["V", "2d", 0, 0.5, 0.5], ["V", "4f", 0.25, 0.25, 0.5], ["O", "4i", 0.2202, 0, 0.6765], ["O", "4i", 0.2678, 0, 0.3154], ["O", "8j", 0.0249, 0.2443, 0.3122]], "relaxed_in": "r²SCAN+U (U = 1 eV on V)", "starting_structure": "a calculated one from the Materials Project"}, "ground_state": {"method": "r²SCAN+U", "program": "our DFT code", "energy_above_hull_meV_per_atom": 112, "magnetic_order": "ferromagnetic", "kind_of_order_is_decided_in_this_method": false}, "notes_on_the_results": {"notes": ["The basins leave out 2% of the cell, where the density is under 0.001 electrons per bohr³.", "The remaining notes are on the crystal's structure and ground state.", "The crystal's relaxation began in space group R-3m with 13 atoms in the primitive cell, and didn't keep that symmetry.", "Another structure of this formula, one from the Materials Project in space group Cm, lies 16 meV per atom below the crystal.", "The magnetic order is undecided, since the lowest states are too close to rank with confidence.", "The crystal comes out as a metal with its U, which suits insulators: a U favours moments, and an order of charges or orbitals that would open a gap can be missed."]}, "run_times": {"this_property": ["Our DFT code, r²SCAN+U single point with Bader charges (13 atoms, 576 k-points, spin-polarised): 52 s on 16 vCPUs (AMD EPYC)."]}}